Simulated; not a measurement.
{"formula": "Li2CuW2O8", "space_group": "P-1", "property": "electronic permittivity and Born charges", "method": {"name": "HSE06 perturbation theory, with the ions held, on the structure from r²SCAN, in its magnetic order", "program": "dft", "known_error": "In our tests of HSE06 on 15 magnetic insulators, beside four in which it gave no value or didn't finish, the electronic permittivity was typically 6% from the measured one, and no crystal's mean error was much over 10%, except in two compounds of Eu, whose values were 20 and 51% too high."}, "notes": ["The indices and the reflectance, at normal incidence, hold well below the gap and above the vibrations, and the polarisability is by Clausius and Mossotti's relation. A single permittivity is a mean over directions, and the single index and the reflectance follow from the mean electronic permittivity. The principal indices are listed lowest first, and the birefringence is their spread.", "Tensors have x along a and y in the plane of a and b, and a Born tensor is that of the atom at its site's listed position, with a row for each direction of the field. An element's sites are numbered in the structure's order.", "The structure's stability wasn't tested in HSE06.", "The values leave out spin–orbit coupling.", "The remaining notes are on the crystal's structure and ground state.", "r²SCAN can choose the wrong magnetic order, or give one to a crystal that really has none."], "caution": "Some of these results are doubtful; see the notes after them.", "values": {"electronic_permittivity": 4.16, "refractive_index": 2.04, "principal_refractive_indices": [1.954, 2.026, 2.137], "birefringence": 0.183, "reflectance_below_the_gap": 0.117, "electronic_polarisability_Å3_per_formula_unit": 17.0, "electronic_permittivity_tensor": [[4.34, 0.19, -0.28], [0.19, 4.04, 0.04], [-0.28, 0.04, 4.11]], "born_charges_e": [{"site": "Li", "mean": 1.28, "tensor": [[1.26, -0.1, -0.08], [0.01, 1.44, -0.08], [0.17, -0.18, 1.14]]}, {"site": "Cu", "mean": 2.59, "tensor": [[2.05, 0.53, 0.01], [0.18, 3.16, 0.09], [-0.76, 0.01, 2.57]]}, {"site": "W", "mean": 5.89, "tensor": [[6.82, 0.49, -0.67], [0.42, 4.92, -0.02], [-0.23, 0.16, 5.94]]}, {"site": "O1", "mean": -1.97, "tensor": [[-3.15, 0.23, -0.92], [0.31, -1.38, -0.09], [-0.8, -0.13, -1.37]]}, {"site": "O2", "mean": -2.17, "tensor": [[-1.67, -0.92, 0.85], [-0.58, -2.15, 1.18], [0.72, 1.33, -2.69]]}, {"site": "O3", "mean": -2.01, "tensor": [[-1.34, -0.65, -0.34], [-0.81, -2.91, -1.27], [-0.43, -1.38, -1.79]]}, {"site": "O4", "mean": -2.31, "tensor": [[-2.93, 0.69, 1.16], [0.57, -1.5, 0.24], [0.95, 0.2, -2.51]]}]}, "structure": {"cell": {"a": 4.992, "b": 5.451, "c": 5.873, "alpha": 71.35, "beta": 85.11, "gamma": 66.62}, "sites": [["Li", "2i", 0.4394, 0.0782, 0.2272], ["Cu", "1a", 0, 0, 0], ["W", "2i", 0.2243, 0.5395, 0.6616], ["O", "2i", 0.1599, 0.2926, 0.4309], ["O", "2i", 0.223, 0.229, 0.9102], ["O", "2i", 0.2603, 0.7511, 0.8234], ["O", "2i", 0.3549, 0.721, 0.3556]], "relaxed_in": "r²SCAN", "starting_structure": "a measured one from the Crystallography Open Database"}, "ground_state": {"method": "r²SCAN", "program": "dft", "energy_above_hull_meV_per_atom": 0, "magnetic_order": "antiferromagnetic"}, "notes_on_the_results": {"notes": ["Where the gap without exact exchange is narrow or closed, as it is here, HSE06's electronic permittivity can be far off.", "The remaining notes are on the crystal's structure and ground state.", "Without a U, the gap in r²SCAN of a compound with moments on an open d shell can be several times too narrow."]}, "run_times": {"this_property": ["HSE06 single point (26 atoms, 18 k-points, spin-polarised): 62 s on 16 vCPUs (Intel Xeon).", "HSE06 DFPT permittivity and Born charges with their ground state (26 atoms, 18 k-points, further k-points of its own for the field's response, spin-polarised): 5.8 min on 32 vCPUs (Intel Xeon).", "Together these used 3.3 vCPU-hours."]}}